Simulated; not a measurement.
{"formula": "CaLaAgTe3", "space_group": "P2_1/m", "property": "point defect", "of": {"defect": "Ag vacancy"}, "method": {"name": "DD-RSH-CAM supercell at one k-point, with the atoms held where r²SCAN+rVV10 left them after a search in PBEsol, and corrected for its size", "program": "VASP 6.6.1, with our DFT code for the band gap and the permittivities, and pydefect 0.10.1 for the correction"}, "notes": ["Charges from +1 to −1 were calculated, in a supercell of 48 atoms whose images lie 11.7 Å apart. There, at one mean-value k-point, away from Γ, VASP relaxed seven defect structures with PBEsol, and then, with r²SCAN+rVV10, the best at each charge that the defect held. A relaxation stops, often at its first step in the second functional, once it is predicted to gain under 4 meV more in the first or 8 meV in the second, and that gain is counted. One that runs out of steps may have up to 50 meV left. The size correction (after Kumagai and Oba) uses a static permittivity of 12.6 to 17.5 by axis.", "A shallow level's depth isn't the hybrid's own, since the model takes its mass and permittivity from the study in r²SCAN.", "The remaining notes are on the crystal's structure and ground state.", "r²SCAN+rVV10 puts Cu's and Ag's filled d levels too high, so such a compound's gap is typically 0.6 to 1.1 eV too narrow, and can close.", "With spin–orbit coupling a gap in r²SCAN+rVV10 is usually too narrow, so it needn't be nearer the real one than the gap without."], "caution": "Some of these results are doubtful; see the notes after them.", "structure": {"cell": {"a": 8.944, "b": 4.37, "c": 9.805, "beta": 102.97}, "sites": [["Ag", "2e", 0.0803, 0.25, 0.0794], ["Ca", "2e", 0.6685, 0.25, 0.6651], ["La", "2e", 0.1865, 0.25, 0.7419], ["Te", "2e", 0.0867, 0.25, 0.3697], ["Te", "2e", 0.5815, 0.25, 0.3374], ["Te", "2e", 0.7459, 0.25, 0.9963]], "relaxed_in": "r²SCAN+rVV10", "starting_structure": "a calculated one from the Alexandria database"}, "values": {"host_band_gap_eV": 1.38, "stable_charges": [0, -1], "transition_levels": [{"charges": "0/-1", "above_valence_band_eV": 0.03, "below_conduction_band_eV": 1.35, "kind": "shallow acceptor"}]}, "ground_state": {"method": "r²SCAN+rVV10", "program": "our DFT code", "energy_above_hull_meV_per_atom": 21, "magnetic_order": "none"}, "notes_on_the_results": {"notes": ["VASP then ran DD-RSH-CAM on two of the defect's structures and on the perfect cell, with the atoms held. Those are the states that were stable in r²SCAN or might become so, and the hybrid hasn't tested any other charge. The valence-band top is the perfect cell's highest level, moved by r²SCAN's step from its k-point to the true top, and the gap of 1.4 eV is DD-RSH-CAM's by our DFT code. These values leave out spin–orbit coupling, which narrows the ground state's gap by 0.20 eV. DD-RSH-CAM's share of exact exchange falls from 100% at short range to 12% at long range, which is the inverse of the crystal's electronic permittivity, and is half way between at 0.4 Å.", "As the Fermi level rises through the gap, the defect's charge goes from 0 to −1. (0/−1) is shallow: no deeper state of its hole was found, and a hydrogen-like model with a calculated band mass of 0.52 free-electron masses binds it by roughly 0.031 eV. No positive state was found to be stable in the gap.", "Counting from the valence-band top, the study from r²SCAN+rVV10's energies, in HSE06's gap of 1.3 eV, has (0/−1) shallow, about 0.031 eV from the valence-band top by a hydrogen-like model.", "At a charge of −1, its 4 nearest Te (at first 2.83 to 2.92 Å away) move by under 0.05 Å on average, and its 2 nearest Ag (at first 2.87 Å away) move about 0.05 Å inwards.", "In DD-RSH-CAM some of the charge is in a band at a charge of 0, so that state is left out.", "Much of the conduction-band bottom lies on La, whose 4f levels r²SCAN+rVV10 misplaces, so the defect's levels are less sure than usual.", "These further numbers aren't settled. A state at a charge of 0 isn't counted, since some of the charge is in a band. If it is counted, then by DD-RSH-CAM's own states, at 0 and −1, (0/−1) lies 0.08 eV above the valence-band top. The energy of so spread a hole depends on the cell. At its one k-point, the perfect crystal's highest filled level lies 0.25 eV below the valence-band top, and the hole gains up to 0.19 eV by exchange with itself."], "on_the_method": {"known_error": "This sort of defect wasn't checked systematically, but donors' levels deeper than 0.1 eV were 0.4 eV from measured ones on average, and anion vacancies' 0.2 eV."}}, "run_times": {"this_property": ["Our DFT code, r²SCAN DFPT permittivity and Born charges with their ground state (12 atoms, 72 k-points, further k-points of its own for the field's response): 1.7 min on 16 vCPUs (AMD EPYC).", "Our DFT code, RPA@r²SCAN dielectric matrix at one q-point with its ground state (12 atoms, 2 k-points, 1,558 empty bands, 150 eV screening cutoff): 26 s on 16 vCPUs (AMD EPYC).", "Our DFT code, DD-RSH-CAM single point, 2 runs (12 atoms, 48 k-points): 2.2 to 3.5 min each on 32 vCPUs (Intel Xeon).", "Our DFT code, DD-RSH-CAM's screened stand-in single point with band energies (12 atoms, 48 k-points, bands at 4 k-points): 3.6 min on 32 vCPUs (Intel Xeon).", "Our DFT code, r²SCAN single point, 2 runs (12 atoms): 14 s (24 k-points) and 23 s (100 k-points) on 4 vCPUs (AMD EPYC).", "Our DFT code, r²SCAN single point with band energies, 2 runs (12 atoms, 72 k-points): 11 s (bands at 33 k-points) and 19 s (bands at 124 k-points) on 16 vCPUs (AMD EPYC).", "Our DFT code, r²SCAN single point with band energies, 2 runs (12 atoms): 15 s (48 k-points, bands at 4 k-points) and 20 s (72 k-points, bands at 22 k-points) on 4 vCPUs.", "Our DFT code, HSE06 single point with band energies (12 atoms, 48 k-points, bands at 3 k-points): 2.3 min on 32 vCPUs (Intel Xeon).", "Our DFT code, HSE06 single point (12 atoms, 48 k-points): 97 s on 32 vCPUs (Intel Xeon).", "Our DFT code, r²SCAN DFPT Γ-point phonons, permittivity and Born charges with their ground state (12 atoms, 72 k-points, further k-points of its own for the field's response): 1.9 min on 16 vCPUs (AMD EPYC).", "pydefect, finite-size charge corrections, 13 runs: 2 to 3 s each on 4 vCPUs, summing to 33 s.", "Its runs, timed or not, include those on the perfect crystal, and the semilocal search for the defect's structures."]}}